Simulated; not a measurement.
{"formula": "LiCo6Ge6", "space_group": "P6/mmm", "property": "relaxed structure and formation energy", "method": {"name": "r²SCAN", "program": "dft", "known_error": "On magnetic metals in our tests, it missed measured formation enthalpies by 0.08 eV per atom and volumes by 2% on average. Its competing phases and elements may have used any of our builds. Put on one zero, their energies agreed within 0.13 meV per atom in nine of ten, but about one magnetic run in fifty ended in another state."}, "notes": ["The hull is built from a list of measured and predicted phases of these elements, in the same method. Most of those were relaxed by a learned potential and then loosely by DFT, which in a few left the potential's cell as it was.", "In our tests the cohesive energies of 22 transition metals missed by 0.4 eV per atom on average, and a compound carries its elements' errors in proportion.", "The states at the Fermi level are averaged over about 0.1 eV.", "A label such as Ge1 counts that element's sites, in the structure's order.", "The formation energy is relative to bcc Li, ferromagnetic fcc Co (lower in r²SCAN than its usual form) and diamond Ge.", "Our list of phases has no other structure of this formula, so none was compared.", "r²SCAN puts the magnetic metals Cr, Fe and Co too low in energy beside many of their compounds, so one that has been made can seem unstable, most of all where that element is among its competing phases. In our tests, the formation energies of CoSb, Co₂P, Zr₂Co, HfCo₂, FeGe, FeSi and Cr₃Si lay about 0.1 to 0.2 eV per atom above measured ones, but those of Pt's alloys with Cr or Fe (CrPt₃, FePt, FePt₃ and Fe₃Pt) lay about as far below."], "caution": "Some of these results are doubtful; see the notes after them.", "structure": {"cell": {"a": 5.003, "c": 7.631}, "sites": [["Li", "1a", 0, 0, 0], ["Co", "6i", 0.5, 0, 0.2502], ["Ge", "2c", "1/3", "2/3", 0], ["Ge", "2d", "1/3", "2/3", 0.5], ["Ge", "2e", 0, 0, 0.333]], "relaxed_in": "r²SCAN", "before_relaxation": {"source": "a measured one from the Crystallography Open Database", "space_group": "P6/mmm", "cell": {"a": 5.048, "c": 7.729}, "sites": [["Li", "1a", 0, 0, 0], ["Co", "6i", 0.5, 0, 0.2498], ["Ge", "2c", "1/3", "2/3", 0], ["Ge", "2d", "1/3", "2/3", 0.5], ["Ge", "2e", 0, 0, 0.3343]]}}, "values": {"formation_energy_eV_per_atom": -0.115, "energy_above_hull_meV_per_atom": 18, "cohesive_energy_eV_per_atom": 4.21, "band_gap_eV": 0.0, "states_at_fermi_level_per_eV_per_atom": 0.36, "unenhanced_sommerfeld_coefficient_mJ_per_K2_per_mol_of_atoms": 0.84, "density_g_per_cm3": 7.99, "volume_Å3_per_atom": 12.72, "magnetic_order": "ferrimagnetic", "kind_of_order_is_decided_in_this_method": null, "net_moment_μB_per_formula_unit": 1.24, "dimensions_of_bonding": 3, "is_polar": false, "nearest_neighbours_Å": {"Co–Ge": 2.39, "Li–Ge": 2.54}, "neighbours": {"Li": "8 Ge (2 at 2.54 and 6 at 2.89 Å, the nearest two 180° apart)", "Co": "6 Ge (4 at 2.39 and 2 at 2.58 Å) and 4 Co at 2.50 Å", "Ge1": "6 Co at 2.39 Å, 3 Li at 2.89 Å and 3 Ge at 2.89 Å", "Ge2": "6 Co at 2.39 Å", "Ge3": "1 Li at 2.54 Å, 1 Ge at 2.55 Å and 6 Co at 2.58 Å"}, "shortest_distances_of_other_pairs_Å": {"Li–Co": 3.15}, "lowest_mixture_of_other_formulas": [{"formula": "CoGe", "space_group": "Pnma", "share_of_atoms": 0.769, "formation_energy_eV_per_atom": -0.104, "structure_is_by_analogy": true}, {"formula": "LiCoGe", "space_group": "P4/nmm", "share_of_atoms": 0.231, "formation_energy_eV_per_atom": -0.227, "structure_is_from": "Alexandria"}], "energy_above_that_mixture_meV_per_atom": 18}, "measured": ["Measured at an unlisted temperature: a = 5.048 Å and c = 7.729 Å (Buchholz and Schuster, Zeitschrift für anorganische und allgemeine Chemie 482, 40, 1981; COD 1535619). The relaxed volume is 3.0% smaller. In the measured cell, the relaxed fractional coordinates put every atom within 0.01 Å of its measured place.", "Measured: density 7.67 g/cm³.", "Measured: volume 13.12 Å³/atom (diffraction)."], "notes_on_the_results": {"notes": ["A learned potential took the first steps in at least one of the crystal's relaxations, and DFT finished the one that gave this structure. The crystal may be unstable against a distortion of lower symmetry.", "The relaxed crystal is itself among the listed phases, one from the Materials Project, and the Materials Project or the COD lists a sample in its space group.", "DFT often gives a metal weak moments that the real one lacks, so this one's may not be real.", "In its magnetic order, a distortion strains the crystal by up to 0.5% and shifts atoms by up to 0.03 Å, which is averaged out in the structure that is given.", "The search for the ground state also went on from the structure and moments of another calculation of this crystal, which had ended lower than its usual starts, and whose times aren't counted here. That calculation began from its own structure, in space group P6/mmm, which may have been a measured one.", "An antiferromagnet with a longer period may be lower."]}, "run_times": {"relaxation_and_ground_state": ["r²SCAN single point, 14 runs (13 atoms): from 10 s (240 k-points, light settings) to 3.5 min (700 k-points, spin-polarised) on 4 vCPUs, summing to 14 min.", "r²SCAN single point, 10 runs (spin-polarised, light settings): from 13 s (13 atoms, 245 k-points) to 62 s (26 atoms, 120 k-points) on 16 vCPUs, summing to 4.8 min.", "r²SCAN relaxation, 10 runs (13 atoms, 320 k-points, spin-polarised): from 14 s to 40 s (both of those: 2 steps) on 16 vCPUs (AMD EPYC), summing to 4.7 min.", "r²SCAN relaxation, 2 runs (13 atoms): 13 s (320 k-points, 5 steps) and 3.3 min (240 k-points, spin-polarised, 4 steps) on 4 vCPUs (Intel Xeon).", "r²SCAN single point (13 atoms, 245 k-points, spin-polarised, light settings): 2.6 min on 16 vCPUs (AMD EPYC).", "r²SCAN relaxation (13 atoms, 240 k-points, spin-polarised, 8 steps): 9.6 min on 16 vCPUs (Intel Xeon).", "r²SCAN relaxation (13 atoms, 240 k-points, spin-polarised, 2 steps): 8.4 min on 4 vCPUs (Intel Xeon).", "r²SCAN single point with band energies (13 atoms, 600 k-points, bands at 233 k-points, spin-polarised): 7.2 min on 4 vCPUs (Intel Xeon).", "Together these used 8.0 vCPU-hours."]}}